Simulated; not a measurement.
{"formula": "InGa", "space_group": "Pmmn", "property": "plasma frequency and Fermi velocity", "method": {"name": "r²SCAN", "program": "The DFT code and BoltzTraP2 26.3.1", "known_error": "In our tests on 28 metals, its plasma frequencies missed the measured ones by 13% in the median and were mostly too high, most of all in the magnets Fe and FeSn, at 1.7 and 2.6 times the measured."}, "notes": ["BoltzTraP2 interpolated the bands from 6783 irreducible k-points. The sums over the Fermi surface are at 300 K, without spin–orbit coupling. The plasma frequency is Drude's, unscreened. All electrons are taken to have one mean free path λ, which isn't calculated. Correlations that make electrons heavier are left out."], "caution": "The crystal's structure or ground state is in some doubt; see the notes after the results.", "values": {"plasma_frequency_eV": 10.16, "rms_fermi_velocity_1e5_m_per_s": 14.7, "resistivity_times_mean_free_path_1e-16_ohm_m2": 7.3, "lowest_plasma_frequency_eV": 9.09, "highest_plasma_frequency_eV": 11.51, "resistivity_times_mean_free_path_along_best_axis_1e-16_ohm_m2": 5.9, "resistivity_times_mean_free_path_along_worst_axis_1e-16_ohm_m2": 8.71}, "structure": {"origin_choice": 2, "cell": {"a": 3.148, "b": 3.952, "c": 7.173}, "sites": [["In", "2a", 0.25, 0.25, 0.1536], ["Ga", "2a", 0.25, 0.25, 0.5898]], "relaxed_in": "r²SCAN", "starting_structure": "a calculated one from the Alexandria database"}, "ground_state": {"method": "r²SCAN", "program": "dft", "energy_above_hull_meV_per_atom": 94, "magnetic_order": "none"}, "notes_on_the_results": {"notes": ["The plasma frequency is 11.51 eV along a, 9.72 along b and 9.09 along c, with a root mean square of 10.16. On their own k-mesh, these sums have 0.41 states per eV and atom at the Fermi level.", "The resistivity times λ is 5.90 × 10⁻¹⁶ Ω m² along a, 7.89 along b and 8.71 along c, with a harmonic mean of 7.30.", "The remaining notes are on the crystal's structure and ground state.", "Started from a learned potential's guess instead, DFT relaxes the crystal into another form, with space group P4/nmm and 22.16 Å³ per atom, which is 4 meV per atom lower.", "Another structure of this formula, one from Alexandria in space group P2_1/m, lies 33 meV per atom below the crystal."]}, "run_times": {"this_property": ["r²SCAN single point with band energies, 6 runs (4 atoms, 480 k-points): from 8 s to 20 s (both of those: bands at 320 k-points) on 4 vCPUs, summing to 80 s.", "r²SCAN single point with band energies, 4 runs (4 atoms, 480 k-points): from 9 s (bands at 935 k-points) to 28 s (bands at 3,392 k-points) on 16 vCPUs, summing to 59 s.", "BoltzTraP2, band interpolation and Boltzmann transport, 4 runs (4 atoms, 6 bands): from 10 s (150 irreducible k-points) to 37 s (2,520 irreducible k-points) on 4 vCPUs (Intel Xeon), summing to 70 s.", "BoltzTraP2, band interpolation and Boltzmann transport (4 atoms, 6 bands, 6,783 irreducible k-points): 2.4 min on 32 vCPUs (AMD EPYC).", "Together these used 1.7 vCPU-hours."]}}